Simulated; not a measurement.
{"formula": "Zr8Co2IrCu", "space_group": "C222", "property": "magnetic moments under pressure", "method": {"name": "r²SCAN, from cells of slightly less and more volume with the shape and atoms relaxed, at 0 K", "program": "dft", "known_error": "In our tests of r²SCAN on three strongly magnetic metals, the net moment's fall with pressure was within 12% of the measured one in two of them, but three times too small in YFe₂, and in 29 crystals whose d ln m/d ln V was 1 or more, another meta-GGA found no magnetic order in half, and typically differed by a factor of two in the rest."}, "notes": ["The values leave out spin–orbit coupling.", "The remaining notes are on the crystal's structure and ground state.", "r²SCAN puts the magnetic metals Cr, Fe and Co too low in energy beside many of their compounds, so one that has been made can seem unstable, most of all where that element is among its competing phases.", "r²SCAN can give a metal moments that are too large, or that the real one lacks, and can choose the wrong order."], "values": {"log_moment_slope_with_log_volume": 5.95, "hydrostatic_bulk_modulus_GPa": 105}, "structure": {"cell": {"a": 5.512, "b": 9.23, "c": 9.031}, "sites": [["Zr", "4k", 0.25, 0.25, 0.5778], ["Zr", "4k", 0.25, 0.25, 0.9181], ["Zr", "8l", 0.2471, 0.0839, 0.2477], ["Co", "2a", 0, 0, 0], ["Co", "2c", 0.5, 0, 0.5], ["Ir", "2b", 0, 0.5, 0], ["Cu", "2d", 0, 0, 0.5]], "relaxed_in": "r²SCAN", "starting_structure": "a calculated one, made by putting other elements into a structure from the Materials Project or the Crystallography Open Database and relaxing it with the learned potential PET-OMat"}, "ground_state": {"method": "r²SCAN", "program": "dft", "energy_above_hull_meV_per_atom": 48, "magnetic_order": "ferrimagnetic"}, "notes_on_the_results": {"notes": ["With 2% less and more volume (steps of 0.02 in ln V), and the shape and atoms relaxed, in the same magnetic order, the pressure changes by +2.16 and −2.03 GPa, which is a bulk modulus of 105 GPa. Each 1% of volume changes a by 0.58%, b by 0.20% and c by 0.22%.", "The integral of the spin density's size, which is 0.30 μB per atom, changes by −12.85% when squeezed and by +10.93% when stretched, so d ln m/d ln V is 5.95. The net moment changes by +0.077 and −0.007 μB per formula unit."]}, "run_times": {"this_property": ["r²SCAN relaxation in a fixed cell, 8 runs (12 atoms, 384 k-points, spin-polarised): from 1.8 min to 4.1 min (both of those: 4 steps) on 16 vCPUs, summing to 25 min."]}}